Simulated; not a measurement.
{"formula": "K4ZnAs2", "space_group": "R-3m", "property": "point defect", "of": {"defect": "As vacancy"}, "method": {"name": "r²SCAN+rVV10 supercell at one k-point, searched from several starting structures in PBEsol, corrected for its size, and set against HSE06's band edges", "program": "VASP 6.6.1, with our DFT code for the band edges and the permittivity, and pydefect 0.10.1 for the correction", "known_error": "Seven anion vacancies' levels were 0.6 eV from measured ones on average; formation energies were 0.5 eV off for Schottky and Frenkel pairs, nearly all in halides, and a like calculation of neutral oxygen vacancies was 0.8 eV off."}, "notes": ["Charges from +3 to −3 were calculated, in a supercell of 56 atoms whose images lie 11.4 Å apart. There, at one mean-value k-point, away from Γ, VASP relaxed 13 defect structures with PBEsol, and then, with r²SCAN+rVV10, the best at each charge that the defect held. A relaxation stops, often at its first step in the second functional, once it is predicted to gain under 4 meV more in the first or 8 meV in the second, and that gain is counted. One that runs out of steps may have up to 50 meV left. The size correction (after Kumagai and Oba) uses a static permittivity of 6.4 to 10.3 by axis.", "The remaining notes are on the crystal's structure and ground state.", "The gap in r²SCAN+rVV10 is typically 20 to 30% too narrow, by our tests."], "caution": "Some of these results are doubtful; see the notes after them.", "structure": {"cell": {"a": 5.69, "c": 26.706}, "sites": [["K", "6c", 0, 0, 0.2085], ["K", "6c", 0, 0, 0.3829], ["Zn", "3a", 0, 0, 0], ["As", "6c", 0, 0, 0.0854]], "relaxed_in": "r²SCAN+rVV10", "starting_structure": "a measured one from the Crystallography Open Database"}, "values": {"host_band_gap_eV": 1.43, "stable_charges": [1, 0], "further_charges_may_be_stable": true, "transition_levels": [{"charges": "+1/0", "above_valence_band_eV": null, "below_conduction_band_eV": null}], "formation_energy_with_fermi_level_at_valence_band_top_eV": {"+1": -0.43, "0": null}, "formation_energy_with_fermi_level_in_mid_gap_eV": 0.28, "growth_for_these_energies": {"favours_the_defect": "most", "chemical_potentials_from_elements_at_0_K_eV": {"As": -1.95}, "in_equilibrium_with": ["elemental K", "solid KZn₁₃ from the Materials Project"]}, "opposite_growth": {"chemical_potentials_from_elements_at_0_K_eV": {"As": -0.67}, "in_equilibrium_with": ["solid KZnAs from the Materials Project", "solid K₅As₄ from the Materials Project"], "adds_to_formation_energy_eV": 1.27}}, "ground_state": {"method": "r²SCAN+rVV10", "program": "our DFT code", "energy_above_hull_meV_per_atom": 0, "magnetic_order": "none"}, "notes_on_the_results": {"notes": ["Aligned by the mean electrostatic potential, HSE06's valence-band top lies 0.21 eV below r²SCAN+rVV10's, and its conduction-band bottom 0.13 eV above r²SCAN+rVV10's, whose gap is 1.09 eV with the supercell's settings. Unless it is said below, a deep level stays put while those edges move, so its depth changes by that edge's shift.", "The level (+1/0) isn't settled: at a charge of 0, the search for a trapped electron found only one that has at most a quarter of its orbital on any one atom, and whose depth this method can't give. It isn't known whether the defect can turn negative.", "At a charge of +1, its nearest Zn (at first 2.28 Å away) moves about 0.5 Å inwards.", "These further numbers aren't settled. A state at a charge of 0 isn't counted, since a carrier might trap itself more deeply. If it is counted, then by r²SCAN+rVV10's own states, at +1, 0 and −1, (+1/0) lies 0.10 eV inside the conduction band. At a charge of 0 the search for a trapped electron found one that is bound by 0.13 eV, but only 15% of it lies on its leading atom. The distortion that traps the electron costs 0.26 eV, so that its light would peak at 1.04 eV.", "These numbers aren't settled, and are only for information. With the Fermi level at the valence-band top, the formation energy came out at 0.93 eV or less at a charge of 0. A bound isn't a run's energy, but that of the next charge with a weakly bound carrier added.", "With the Fermi level at the valence-band top, the formation energy is 3.29 eV at a charge of −1. By these runs that charge is never stable, and in a larger cell the defect may not keep it.", "With the Fermi level less than 0.43 eV above the valence-band top its energy is below zero, so it would form until it had pushed the Fermi level back."]}, "run_times": {"this_property": ["Our DFT code, r²SCAN single point, 2 runs (7 atoms): 5 s (32 k-points) and 8 s (196 k-points) on 4 vCPUs (AMD EPYC).", "Our DFT code, r²SCAN single point with band energies, 3 runs (7 atoms, 32 k-points): from 6 s (bands at 12 k-points) to 10 s (bands at 47 k-points) on 4 vCPUs (AMD EPYC), summing to 23 s.", "Our DFT code, HSE06 single point (7 atoms, 64 k-points): 46 s on 16 vCPUs (AMD EPYC).", "Our DFT code, r²SCAN single point with band energies (7 atoms, 108 k-points, bands at 4 k-points): 6 s on 4 vCPUs (AMD EPYC).", "Our DFT code, r²SCAN DFPT Γ-point phonons, permittivity and Born charges with their ground state (7 atoms, 108 k-points, further k-points of its own for the field's response): 30 s on 16 vCPUs (AMD EPYC).", "pydefect, finite-size charge corrections, 17 runs: 2 to 4 s each on 4 vCPUs, summing to 40 s.", "Its runs, timed or not, include those on the perfect crystal, and any on an element, but not those behind its hull of competing phases."]}}